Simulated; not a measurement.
{"formula": "Sc2Ru", "space_group": "I4/mmm", "property": "relaxed structure and formation energy", "method": {"name": "r²SCAN", "program": "dft", "known_error": "On alloys and other crystals with few anions or none in our tests, it missed measured formation enthalpies by 0.05 eV per atom and volumes by 1.5% on average. Its competing phases and elements may have used one too. Put on one zero, their energies agreed within 0.13 meV per atom in nine of ten, but about one magnetic run in fifty ended in another state."}, "notes": ["A learned potential took the relaxation's first steps, and DFT finished it. No distortion of lower symmetry was looked for, except any that an order of spins or orbitals brings, so the crystal may be unstable against one.", "The hull is built from a list of measured and predicted phases of these elements, in the same method. Most of those were relaxed by a learned potential and then loosely by DFT, which in a few left the potential's cell as it was.", "In our tests the cohesive energies of 22 transition metals missed by 0.4 eV per atom on average, and a compound carries its elements' errors in proportion.", "The formation energy is relative to hcp Sc (ferromagnetic in r²SCAN, unlike the real metal; the moments lower it by about 40 meV per atom) and hcp Ru.", "Our list of phases has no other structure of this formula, so none was compared."], "caution": "Some of these results are doubtful; see the notes after them.", "structure": {"cell": {"a": 3.236, "c": 11.366}, "sites": [["Sc", "4e", 0, 0, 0.367], ["Ru", "2a", 0, 0, 0]], "relaxed_in": "r²SCAN", "before_relaxation": {"source": "a calculated one, made by putting other elements into a structure from the Materials Project or the Crystallography Open Database and relaxing it with the learned potential PET-OMat", "space_group": "I4/mmm", "cell": {"a": 3.245, "c": 11.372}, "sites": [["Sc", "4e", 0, 0, 0.3658], ["Ru", "2a", 0, 0, 0]]}}, "values": {"formation_energy_eV_per_atom": -0.507, "energy_above_hull_meV_per_atom": 0, "cohesive_energy_eV_per_atom": 5.29, "band_gap_eV": 0.0, "states_at_fermi_level_per_eV_per_atom": 0.12, "unenhanced_sommerfeld_coefficient_mJ_per_K2_per_mol_of_atoms": 0.29, "density_g_per_cm3": 5.33, "volume_Å3_per_atom": 19.84, "magnetic_order": "none", "dimensions_of_bonding": 3, "is_polar": false, "nearest_neighbours_Å": {"Sc–Ru": 2.74}, "neighbours": {"Sc": "4 Ru at 2.74 Å and 9 Sc (1 at 3.02, 4 at 3.24 and 4 at 3.51 Å)", "Ru": "8 Sc at 2.74 Å [cube]"}, "shortest_distances_of_other_pairs_Å": {"Ru–Ru": 3.24}, "lowest_mixture_of_other_formulas": [{"formula": "Sc5Ru3", "space_group": "P4/mmm", "share_of_atoms": 0.615, "formation_energy_eV_per_atom": -0.542, "structure_is_from": "Alexandria"}, {"formula": "Sc11Ru4", "space_group": "Fm-3m", "share_of_atoms": 0.385, "formation_energy_eV_per_atom": -0.411, "structure_is_from": "the Materials Project"}], "energy_above_that_mixture_meV_per_atom": -15}, "notes_on_the_results": {"notes": ["The states at the Fermi level are averaged over about 0.1 eV. Its bands overlap so little that this average may be what gives it most of them, so they and the Sommerfeld coefficient are only rough.", "The relaxed crystal is itself among the listed phases, one from OQMD.", "No lower state came from starting with parallel spins.", "It has no gap, as the valence and conduction bands overlap, by at least 0.12 eV.", "Its bands, in r²SCAN, touch or overlap only slightly, and that functional can close a real gap."]}, "run_times": {"relaxation_and_ground_state": ["The learned potential PET-MAD, first guess at the structure, which DFT may not use (3 atoms): 18 s on 4 vCPUs (AMD EPYC).", "r²SCAN single point, 4 runs (3 atoms): from 4 s (512 k-points, light settings) to 10 s (147 k-points, spin-polarised) on 4 vCPUs (AMD EPYC), summing to 28 s.", "r²SCAN relaxation, 2 runs (3 atoms): 9 s (400 k-points, 6 steps) and 9 s (800 k-points, 3 steps) on 4 vCPUs (AMD EPYC).", "r²SCAN relaxation (3 atoms, 3,888 k-points, 5 steps): 13 s on 16 vCPUs (AMD EPYC).", "r²SCAN single point with band energies, 3 runs (3 atoms, 800 k-points): from 7 s (bands at 12 k-points) to 21 s (bands at 1,068 k-points) on 4 vCPUs (AMD EPYC), summing to 38 s.", "Together these used 10 vCPU-minutes."]}}